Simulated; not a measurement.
{"formula": "NbBr5", "space_group": "P-1", "property": "relaxed structure and ground state", "method": {"name": "r²SCAN+rVV10", "program": "dft", "in_general": "The crystal is relaxed with density functional theory in a plane-wave PAW code, using r²SCAN+rVV10, with spin. That is r²SCAN, a meta-GGA functional, with the nonlocal rVV10 term for dispersion forces. DFT starts from a learned potential's guess (PET-MAD or PET-OMat) where that lies near the starting structure, and from the starting structure too where the guess goes far. A few collinear magnetic orders are tried wherever a moment survives, and the relaxation keeps the starting symmetry unless such an order lowers it. All this is at 0 K, for perfectly ordered crystals, without zero-point energy, spin–orbit coupling or a Hubbard U."}, "structure": {"cell": {"a": 6.485, "b": 7.067, "c": 9.614, "alpha": 108.93, "beta": 90.89, "gamma": 116.15}, "sites": [["Nb", "2i", 0.1073, 0.2225, 0.2236], ["Br", "2i", 0.0763, 0.8139, 0.5621], ["Br", "2i", 0.1236, 0.6156, 0.8516], ["Br", "2i", 0.2479, 0.1873, 0.9547], ["Br", "2i", 0.3105, 0.0051, 0.2484], ["Br", "2i", 0.4559, 0.5861, 0.3348]], "relaxed_in": "r²SCAN+rVV10", "starting_structure": "a measured one from the Crystallography Open Database", "before_relaxation": {"space_group": "P-1", "cell": {"a": 6.461, "b": 7.031, "c": 9.584, "alpha": 108.84, "beta": 90.89, "gamma": 116.16}, "sites": [["Nb", "2i", 0.1066, 0.2225, 0.2237], ["Br", "2i", 0.0778, 0.815, 0.5637], ["Br", "2i", 0.1233, 0.6183, 0.8526], ["Br", "2i", 0.2479, 0.1873, 0.9552], ["Br", "2i", 0.3074, 0.0057, 0.2482], ["Br", "2i", 0.4542, 0.5844, 0.3336]]}}, "values": {"volume_Å3_per_atom": 30.63, "density_g_per_cm3": 4.45, "formation_energy_eV_per_atom": -1.007, "cohesive_energy_eV_per_atom": 3.37, "band_gap_eV": 1.75, "least_direct_gap_eV": 1.83, "magnetic_order": "none"}, "measured": ["Measured at 215 K: a = 6.461 Å, b = 7.031 Å, c = 9.584 Å, α = 108.84°, β = 90.89° and γ = 116.16° (Tragl and Meyer, Zeitschrift für Kristallographie - New Crystal Structures 222, 161, 2007; COD 8102968). The relaxed volume is 1.1% larger. In the measured cell, the relaxed fractional coordinates put every atom within 0.03 Å of its measured place."], "notes_on_the_results": {"notes": ["Relaxed NbBr₅: space group P-1, 12 atoms in the primitive cell, 30.63 Å³ per atom, 4.45 g/cm³", "Neighbours: Nb has 6 Br at 2.42 to 2.73 Å [NbBr₆ octahedron, uneven bonds, angles 80 to 102°]. Br1 has 1 Nb at 2.42 Å. Br2 has 1 Nb at 2.47 Å. Br3 has 2 Nb at 2.72 and 2.73 Å (100° apart). Br4 has 1 Nb at 2.48 Å. Br5 has 1 Nb at 2.42 Å.", "The strongest bonds, judged by their lengths, form separate Nb₂Br₁₀ groups, and the shortest contact between those is Br–Br at 3.69 Å.", "Formation energy: −1.007 eV per atom, from bcc Nb (space group Im-3m) and solid Br₂ (space group Cmce).", "Magnetism: no moments survive from a start with parallel spins.", "Band gap (r²SCAN+rVV10): 1.75 eV, indirect, from a point near k = (0.14, −0.15, 0.04) to a point near k = (0.28, 0.19, −0.35). The least direct gap is 1.83 eV, at a point near k = (−0.19, 0.15, 0.01). Here k is in the reciprocal axes of the conventional cell."]}, "run_times": {"this_calculation": ["r²SCAN+rVV10 single point (12 atoms, 24 k-points, spin-polarised): 5 s on 16 vCPUs (AMD EPYC).", "r²SCAN+rVV10 relaxation, 2 runs (12 atoms): 11 s (24 k-points, 7 steps) and 11 s (120 k-points, 2 steps) on 16 vCPUs (AMD EPYC).", "r²SCAN+rVV10 single point with band energies, 3 runs (12 atoms, 32 k-points): from 5 s (bands at 31 k-points) to 9 s (bands at 30 k-points) on 16 vCPUs, summing to 23 s.", "Together these used 13 vCPU-minutes."]}}